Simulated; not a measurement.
{"formula": "AgSbTe2", "space_group": "R-3m", "property": "optical response and colour of a metal", "method": {"name": "r²SCAN+rVV10", "program": "dft", "known_error": "In our tests on 21 metals, its reflectance near 633 nm missed the measured one by 4 percentage points in the median, but by 19 to 28 in copper, TiN and AuAl₂, and in an earlier test by 38 in VN."}, "notes": ["The spectrum is that of independent particles, without local fields or spin–orbit coupling. The free electrons' damping isn't calculated, but taken as 0.1 eV. The transitions between bands are smeared by 0.1 eV, and their lifetimes, which would smooth peaks and dips, are left out.", "A reflectance is a flat surface's at normal incidence, and the colour is that of its mirror reflection in daylight. They and ε are means over polarisations. The film is free-standing and has that mean ε, and the sunlight is AM1.5G. The sphere is far smaller than the wavelength, and a value for a range is a mean over photon energy. The dip is the lowest clear local minimum from 390 to 750 nm, and its place is only rough.", "r²SCAN+rVV10 puts the filled d bands of Ag too high, so any transitions from them begin too low, in a true metal by some tenths of an eV.", "The lowest plasmon is taken as the first energy at which ε₁ rises through zero with an ε₂ under 2, or under 5 if that zero is sharp. The strongest peak of energy loss can lie far higher.", "The remaining notes are on the crystal's structure and ground state.", "r²SCAN+rVV10 puts Cu's and Ag's filled d levels too high, so such a compound's gap is typically 0.6 to 1.1 eV too narrow, and can close."], "values": {"unscreened_plasma_energy_of_free_electrons_eV": 2.78, "polarisation_of_plasmon_and_onset": "none, as they are those of the mean ε", "lowest_plasmon_eV": 6.53, "interband_onset_eV": 0.73, "reflectance_percent": {"450 nm": 78, "550 nm": 76, "633 nm": 70, "650 nm": 68}, "permittivity_at_633_nm": {"ε1": 17, "ε2": 76}, "dip_in_reflectance": {"wavelength_nm": 750, "reflectance_percent": 59}, "interband_ε2": {"0.5 eV": 0.02, "0.75 eV": 1.3, "1 eV": 14, "1.25 eV": 41, "1.5 eV": 58, "2 eV": 77, "3 eV": 14, "5 eV": 2.0}, "colour_CIELAB": {"L*": 89, "a*": -2, "b*": -2, "C*": 3}, "sunlight_absorbed_by_an_opaque_piece_percent": 33, "daylight_through_a_10_nm_film_percent": 5, "width_of_hyperbolic_range_eV": 0.0, "absorption_of_a_small_sphere_in_water_um2_per_um3": {"400 to 700 nm": 5.6, "700 to 1350 nm": 1.6}, "mean_interband_ε2_from_800_to_2500_nm": 24}, "structure": {"cell": {"a": 4.314, "c": 20.698}, "sites": [["Ag", "3a", 0, 0, 0], ["Sb", "3b", 0, 0, 0.5], ["Te", "6c", 0, 0, 0.2542]], "relaxed_in": "r²SCAN+rVV10", "starting_structure": "a calculated one from the Materials Project"}, "ground_state": {"method": "r²SCAN+rVV10", "program": "dft", "energy_above_hull_meV_per_atom": 11, "magnetic_order": "none"}, "notes_on_the_results": {"notes": ["The mean ε₁ first rises through zero at 0.44 eV, but with an ε₂ of 8.9 that is too damped to count as a plasmon. The lowest zero that is sharp, or has little loss, is the plasmon at 6.53 eV. By axis, the lowest plasmons are: none under 8 eV (a zero at 0.43 eV is too damped) across c and 6.40 eV (a zero at 0.45 eV is too damped) along c.", "Up to 8 eV, the mean ε₂ of the transitions between bands has local peaks of 68 at 1.4 eV, 77 at 2.0 eV, 3.6 at 6.0 eV and 5.7 at 7.2 eV. It first reaches 1 at 0.73 eV. A clear window, in which it stays under 1 just above the plasmon, is looked for only where the plasmon lies under 5 eV.", "At 633 nm, depending on the polarisation, it reflects 69% across c and 73% along c, a contrast of 4 points.", "Between 0.5 and 5 eV, a small sphere of it in water absorbs with its most prominent peak at 4.72 eV, where its cross-section for each volume is 267 μm² per μm³ and ε is −3.3 + 1.7i for the polarisation that absorbs most. The sphere's plasmon needs ε₁ near −3.5 and a small ε₂.", "From 6.41 eV to 6.67 eV, ε₁ is negative for one polarisation and positive for another, and that is the widest of several such stretches. But to count as hyperbolic it has to be larger in size than ε₂ in both, and no such range is 0.05 eV wide. Within that stretch it comes nearest at 6.49 eV, where ε is −0.57 + 2.7i across c and 0.53 + 2.4i along c."]}, "run_times": {"this_property": ["r²SCAN+rVV10 single point with independent-particle optics (4 atoms, 500 k-points, 31 empty bands): 9.0 min on 4 vCPUs (AMD EPYC)."]}}